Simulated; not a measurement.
{"material": "amorphous SiO₂/largely crystalline HfO₂ with an oxide layer of 50% Sn and 50% W, at 10.9×10¹⁴ cations/cm²", "family": "thinner and thicker dipole layers between amorphous silica and largely crystalline hafnia", "design": {"dopant": "W", "codopant": "Sn", "share": 50, "cations": 12}, "added_cations_1e14_per_cm2": {"Sn": 5.44, "W": 5.44}, "method": "Learned potentials made this structure. NEP89 quenched the two films, and PET-MAD relaxed them, and then, with every mass set to 25 u, melted the middle of the stack at 5000 K, held it at 3200 K for 4.5 ps, cooled it to 1400 K in 9 ps and then to 100 K, and relaxed it. r²SCAN at 500 eV (PAW, Γ point, dipole correction) then relaxed it for up to 12 steps, towards 0.12 eV/Å. Atoms tagged 0 stayed where the potentials put them, and those tagged 2 moved as one body. The undoped stacks' and crystalline oxides' values were calculated beforehand in the DFT code, with the same PAW files. A threshold shift is the vacuum step of a blank, which is the same stack with a layer of HfO₂, less this stack's. The blank's layer has as many cations as this one. What HSE06 adds to the blank is taken from a blank with eight. No cell was tested for whether bonds still join the silica to the hafnia.", "check_against_measurements": "At this dose the method failed its check. With La, Al and Y, mean shifts from the blank were 0.37 V off, where predicting no shift gives 0.29, though the three came out in the measured order. From the stack with no layer, which wasn't the check's zero, they were 0.20 V off. The measured values were interpolated or scaled from other doses, and the other elements and quantities are unchecked at this one. No measured shift was compared for Sn. No measured shift was compared for W.", "limits": "There is no silicon channel, gate metal or fixed charge, and the layer was put at the interface by hand. The potentials have no explicit long-range electrostatics. PET-MAD's energies favour large dipoles more than r²SCAN's do, so it probably exaggerates differences between layers. The slab's free faces can set its gap. The melt's height is fixed by an assumed volume for each oxide, which the added thickness mostly repeats.", "note": "This is one small glass. Its step scatters from glass to glass by 0.6 to 1.2 V, depending on the layer, so only the mean of many is a prediction. A state's shares are as the DFT code divides it among the atoms, and another division would give other shares.", "zero_of_the_shifts": "The blank only adds HfO₂ to HfO₂, which should shift nothing, yet its vacuum step lies 0.41 ± 0.05 V from that of the stack with no layer, for an unknown cause. So the zero of these shifts is unsure by about that much, and those from the blank were mostly more negative than the measured ones.", "threshold_shift_of_all_cells_V": {"mean": -0.424, "standard_error": 0.084, "cells": 115, "mean_from_the_stack_with_no_layer": -0.031}, "r2SCAN": {"vacuum_step_hafnia_less_silica_eV": -1.15, "slab_gap_eV": 2.496, "highest_filled_state_shares": {"O": 0.94, "Si": 0.0, "Hf": 0.06, "Sn": 0.0, "W": 0.0}, "lowest_empty_state_shares": {"O": 0.41, "Si": 0.01, "Hf": 0.01, "Sn": 0.1, "W": 0.47}, "threshold_shift_V": 0.102, "largest_force_left_eV_per_angstrom": 0.097, "dopants": {"Sn": {"effective_coordination_number": 5.31, "oxygen_bond_angstrom": 2.036, "share_of_its_oxygens_on_Si": 0.07, "share_of_its_oxygens_on_Hf": 0.26}, "W": {"effective_coordination_number": 4.43, "oxygen_bond_angstrom": 1.828, "share_of_its_oxygens_on_Si": 0.14, "share_of_its_oxygens_on_Hf": 0.21}}, "Si_O_Si_bridges": 45, "oxygens_on_one_Si": 6, "O_O_bonds": 0}, "structure_from_the_learned_potentials": {"cell_angstrom": [10.5, 10.5, 32.0], "elements": "O O Si O O Si O O O O Si Si O Si O O Si Si Si O Si O O O Si Si O O O O Si Si O O O O Si O O O O O Si O Si Si O Si O O O O Si O O O O O O O O Si O Si Si Si O O Si O O O O O Hf O O O O O O Hf Hf Hf Hf O Hf Hf O O O O O O O Hf O Hf O O O O O O Hf O Hf Hf O O Hf O Hf O O O O O Hf Hf Hf O O Hf O O O Hf O O O Hf Hf O O Hf O O O O Hf Hf O O O O O O Sn O O O W O O O Sn O O O O O O O Sn O W O O O O O O O Sn Sn O Sn O O O W W W O W", "tags": "100111001101111001110010100101000110100000010100001100010110011111110101211221212111122111112222212112211222112221221111111122221112212212112222111111111111111111111111111111111111111111", "positions_angstrom": [[1.788, 4.309, 9.606], [4.109, 6.675, 7.486], [1.584, 4.051, 8.009], [9.13, 10.235, 12.144], [6.911, 5.824, 11.244], [1.889, 3.057, 10.633], [2.352, 7.379, 5.732], [8.678, 5.124, 7.626], [4.604, 1.126, 10.422], [8.815, 3.338, 9.719], [1.629, 8.667, 6.453], [8.326, 6.095, 11.995], [2.222, 1.778, 9.72], [1.588, 8.739, 9.655], [7.409, 0.842, 13.918], [1.655, 8.47, 8.079], [7.398, 9.168, 8.542], [2.553, 7.266, 11.913], [8.109, 0.958, 12.452], [1.822, 8.37, 12.813], [3.836, 0.393, 6.311], [2.869, 3.189, 7.541], [4.181, 7.498, 12.166], [0.127, 3.354, 7.845], [3.571, 4.767, 12.148], [7.943, 5.652, 6.262], [7.91, 9.407, 5.442], [0.107, 9.109, 10.224], [6.96, 10.434, 7.622], [2.087, 7.39, 10.39], [5.672, 6.67, 7.905], [6.789, 10.482, 6.001], [5.194, 10.15, 5.761], [2.751, 9.827, 9.926], [8.056, 5.704, 13.587], [5.534, 3.272, 6.667], [9.19, 9.047, 11.03], [0.074, 8.82, 5.965], [6.182, 8.06, 8.601], [6.534, 6.389, 6.574], [7.602, 4.289, 5.39], [2.514, 9.981, 6.059], [3.943, 3.288, 6.311], [6.959, 0.95, 11.315], [9.007, 8.393, 6.168], [5.925, 1.378, 14.377], [3.984, 0.674, 7.916], [2.973, 6.073, 6.48], [8.116, 2.613, 7.292], [3.692, 1.853, 5.557], [0.455, 2.836, 11.296], [5.197, 1.856, 12.976], [9.042, 3.619, 8.14], [3.614, 4.779, 5.657], [7.008, 1.477, 5.356], [4.295, 5.271, 10.783], [8.846, 6.849, 5.615], [2.3, 5.741, 12.42], [9.416, 4.975, 11.594], [8.65, 8.45, 7.766], [5.913, 5.393, 8.874], [3.407, 0.718, 9.445], [8.717, 2.468, 12.313], [9.458, 3.401, 11.221], [5.639, 1.864, 11.39], [5.825, 4.929, 10.417], [8.935, 7.562, 11.683], [5.994, 3.356, 10.803], [7.038, 2.917, 6.126], [7.969, 9.394, 10.012], [1.665, 5.462, 7.231], [10.045, 6.364, 18.927], [0.419, 6.102, 26.637], [9.146, 4.244, 20.988], [2.499, 4.378, 22.524], [8.059, 7.844, 24.628], [5.339, 0.848, 24.823], [2.324, 5.77, 17.911], [8.103, 2.592, 26.583], [7.961, 2.241, 17.463], [0.414, 2.603, 26.642], [5.208, 9.467, 21.454], [2.249, 7.926, 22.44], [10.478, 6.013, 21.192], [4.873, 6.201, 21.054], [0.412, 9.605, 26.644], [6.811, 4.343, 26.21], [7.96, 8.05, 22.571], [6.183, 2.484, 19.382], [6.78, 0.05, 20.639], [2.991, 3.29, 11.822], [6.292, 7.618, 21.515], [8.059, 4.341, 24.625], [8.103, 9.589, 26.589], [5.338, 4.348, 24.82], [1.561, 7.854, 26.214], [0.088, 0.85, 24.826], [2.551, 0.885, 22.527], [2.809, 7.86, 24.628], [3.981, 2.67, 22.93], [6.282, 4.745, 21.543], [8.059, 0.84, 24.63], [5.338, 7.851, 24.822], [9.233, 2.532, 22.979], [5.187, 2.877, 21.221], [0.086, 7.853, 24.828], [4.223, 2.599, 25.109], [6.81, 7.844, 26.213], [9.184, 9.599, 22.955], [3.83, 4.347, 20.893], [1.559, 0.853, 26.218], [8.108, 6.088, 26.583], [9.474, 2.598, 25.112], [6.731, 2.398, 22.416], [5.662, 2.596, 26.637], [2.854, 9.605, 26.588], [1.604, 1.356, 20.751], [4.061, 9.826, 18.725], [7.934, 4.167, 22.51], [7.814, 0.992, 19.245], [0.059, 2.627, 21.209], [6.341, 0.314, 17.651], [7.593, 7.483, 18.123], [7.94, 0.719, 22.506], [2.81, 4.351, 24.624], [2.86, 6.103, 26.578], [2.857, 2.606, 26.586], [9.476, 6.097, 25.111], [1.065, 7.592, 20.878], [4.754, 4.331, 17.406], [3.886, 6.049, 22.924], [9.472, 9.6, 25.115], [6.808, 0.843, 26.215], [6.643, 9.644, 22.929], [5.666, 6.097, 26.634], [4.226, 6.1, 25.106], [8.927, 6.142, 22.827], [0.088, 4.348, 24.826], [1.25, 6.04, 22.843], [4.023, 9.801, 22.998], [1.564, 4.351, 26.212], [4.222, 9.6, 25.113], [5.661, 9.596, 26.641], [2.809, 0.857, 24.631], [0.101, 1.551, 16.398], [6.54, 7.898, 13.336], [10.021, 2.491, 18.921], [5.079, 6.386, 19.122], [0.538, 6.373, 17.108], [2.88, 9.616, 16.304], [8.876, 7.822, 20.675], [4.138, 0.964, 20.9], [8.008, 5.256, 15.398], [0.007, 8.323, 17.551], [4.077, 1.534, 17.474], [1.368, 2.636, 22.835], [0.878, 10.134, 16.823], [0.213, 4.348, 17.129], [1.26, 0.145, 18.588], [0.508, 9.604, 15.016], [1.141, 4.382, 20.912], [6.042, 2.663, 15.373], [7.262, 4.874, 17.121], [1.454, 6.698, 15.435], [5.881, 2.563, 17.345], [4.712, 5.078, 13.295], [9.728, 2.841, 17.212], [3.789, 8.007, 21.091], [6.159, 6.146, 15.355], [1.5, 9.73, 22.662], [5.361, 8.312, 16.921], [2.463, 3.644, 15.906], [8.882, 9.858, 18.68], [9.188, 6.394, 15.99], [2.072, 8.408, 14.75], [5.883, 6.355, 17.407], [5.149, 0.212, 15.247], [2.9, 1.021, 19.192], [9.015, 1.228, 20.84], [4.025, 7.736, 14.772], [2.385, 2.984, 18.758], [4.779, 9.992, 17.032], [5.161, 6.942, 13.666], [2.916, 4.12, 17.479], [8.84, 3.684, 15.467], [9.062, 8.046, 18.879]]}, "structure_after_r2SCAN": {"cell_angstrom": [10.5, 10.5, 32.0], "elements": "O O Si O O Si O O O O Si Si O Si O O Si Si Si O Si O O O Si Si O O O O Si Si O O O O Si O O O O O Si O Si Si O Si O O O O Si O O O O O O O O Si O Si Si Si O O Si O O O O O Hf O O O O O O Hf Hf Hf Hf O Hf Hf O O O O O O O Hf O Hf O O O O O O Hf O Hf Hf O O Hf O Hf O O O O O Hf Hf Hf O O Hf O O O Hf O O O Hf Hf O O Hf O O O O Hf Hf O O O O O O Sn O O O W O O O Sn O O O O O O O Sn O W O O O O O O O Sn Sn O Sn O O O W W W O W", "tags": "100111001101111001110010100101000110100000010100001100010110011111110101211221212111122111112222212112211222112221221111111122221112212212112222111111111111111111111111111111111111111111", "positions_angstrom": [[1.81, 4.393, 9.59], [4.109, 6.675, 7.486], [1.584, 4.051, 8.009], [9.097, 10.324, 12.174], [6.953, 5.917, 11.18], [1.946, 3.209, 10.687], [2.352, 7.379, 5.732], [8.678, 5.124, 7.626], [4.656, 1.145, 10.434], [8.847, 3.4, 9.735], [1.629, 8.667, 6.453], [8.348, 6.236, 11.928], [2.331, 1.918, 9.808], [1.535, 8.856, 9.628], [7.398, 1.071, 13.964], [1.655, 8.47, 8.079], [7.398, 9.168, 8.542], [2.471, 7.504, 11.937], [8.117, 1.082, 12.496], [1.769, 8.667, 12.78], [3.836, 0.393, 6.311], [2.869, 3.189, 7.541], [4.101, 7.764, 12.097], [0.127, 3.354, 7.845], [3.576, 5.031, 12.225], [7.943, 5.652, 6.262], [7.91, 9.407, 5.442], [0.067, 9.313, 10.162], [6.96, 10.434, 7.622], [1.957, 7.525, 10.429], [5.672, 6.67, 7.905], [6.789, 10.482, 6.001], [5.194, 10.15, 5.761], [2.702, 9.934, 9.905], [7.998, 6.077, 13.528], [5.534, 3.272, 6.667], [9.176, 9.188, 11.004], [0.074, 8.82, 5.965], [6.182, 8.06, 8.601], [6.534, 6.389, 6.574], [7.602, 4.289, 5.39], [2.514, 9.981, 6.059], [3.943, 3.288, 6.311], [6.976, 1.059, 11.357], [9.007, 8.393, 6.168], [5.942, 1.722, 14.378], [3.984, 0.674, 7.916], [2.973, 6.073, 6.48], [8.116, 2.613, 7.292], [3.692, 1.853, 5.557], [0.501, 2.967, 11.32], [5.215, 2.088, 12.952], [9.042, 3.619, 8.14], [3.614, 4.779, 5.657], [7.008, 1.477, 5.356], [4.336, 5.442, 10.849], [8.846, 6.849, 5.615], [2.282, 5.983, 12.474], [9.416, 5.066, 11.638], [8.65, 8.45, 7.766], [5.913, 5.393, 8.874], [3.435, 0.793, 9.456], [8.762, 2.565, 12.329], [9.492, 3.498, 11.236], [5.656, 1.968, 11.376], [5.828, 5.019, 10.427], [8.997, 7.671, 11.59], [5.981, 3.442, 10.759], [7.038, 2.917, 6.126], [7.935, 9.488, 10.004], [1.665, 5.462, 7.231], [10.01, 7.08, 18.872], [0.221, 6.914, 26.58], [8.992, 5.033, 20.93], [2.348, 5.161, 22.464], [7.862, 8.655, 24.572], [5.141, 1.66, 24.767], [2.314, 6.438, 17.838], [7.906, 3.404, 26.526], [7.911, 2.904, 17.45], [0.216, 3.414, 26.585], [5.034, 10.229, 21.382], [2.083, 8.728, 22.373], [10.322, 6.792, 21.169], [4.717, 6.972, 21.002], [0.214, 10.417, 26.587], [6.614, 5.155, 26.153], [7.782, 8.838, 22.519], [6.058, 3.173, 19.316], [6.651, 0.762, 20.58], [2.996, 3.544, 11.901], [6.121, 8.396, 21.458], [7.862, 5.153, 24.568], [7.906, 10.4, 26.532], [5.141, 5.16, 24.763], [1.364, 8.665, 26.158], [-0.109, 1.662, 24.769], [2.386, 1.665, 22.466], [2.611, 8.671, 24.571], [3.825, 3.471, 22.857], [6.106, 5.52, 21.533], [7.861, 1.652, 24.573], [5.141, 8.663, 24.765], [9.063, 3.333, 22.924], [5.034, 3.668, 21.155], [-0.111, 8.665, 24.771], [4.026, 3.411, 25.052], [6.612, 8.656, 26.156], [9.001, 10.382, 22.878], [3.669, 5.131, 20.825], [1.362, 1.665, 26.161], [7.911, 6.899, 26.526], [9.277, 3.409, 25.055], [6.574, 3.178, 22.331], [5.465, 3.408, 26.58], [2.657, 10.416, 26.531], [1.467, 2.123, 20.669], [4.011, 10.478, 18.784], [7.778, 4.955, 22.457], [7.706, 1.671, 19.214], [-0.084, 3.413, 21.153], [6.258, 0.936, 17.628], [7.582, 8.17, 18.021], [7.764, 1.504, 22.461], [2.612, 5.163, 24.567], [2.662, 6.915, 26.522], [2.659, 3.418, 26.529], [9.279, 6.909, 25.054], [0.861, 8.414, 20.828], [4.77, 4.923, 17.275], [3.722, 6.84, 22.864], [9.275, 10.412, 25.058], [6.61, 1.655, 26.158], [6.459, 10.434, 22.872], [5.468, 6.909, 26.577], [4.029, 6.912, 25.049], [8.758, 6.93, 22.791], [-0.109, 5.16, 24.769], [1.091, 6.835, 22.782], [3.841, 10.574, 22.923], [1.366, 5.162, 26.156], [4.024, 10.412, 25.056], [5.464, 10.408, 26.584], [2.612, 1.669, 24.574], [0.037, 2.163, 16.372], [6.496, 8.255, 13.094], [9.999, 3.196, 18.898], [5.069, 6.972, 19.073], [0.497, 7.027, 17.066], [2.857, 10.157, 16.334], [8.704, 8.492, 20.605], [4.001, 1.734, 20.844], [8.013, 5.837, 15.364], [-0.063, 9.005, 17.443], [3.967, 2.106, 17.399], [1.21, 3.415, 22.774], [0.854, 10.76, 16.73], [0.159, 5.007, 17.098], [1.218, 0.771, 18.508], [0.626, 10.284, 14.876], [0.996, 5.16, 20.858], [6.061, 3.055, 15.31], [7.332, 5.539, 17.113], [1.473, 7.339, 15.431], [5.784, 3.076, 17.274], [4.687, 5.463, 13.37], [9.686, 3.483, 17.184], [3.617, 8.76, 21.008], [6.156, 6.732, 15.321], [1.325, 10.53, 22.599], [5.289, 8.868, 16.966], [2.408, 4.297, 15.851], [8.84, 10.553, 18.67], [9.217, 7.01, 15.84], [2.121, 9.0, 14.681], [5.918, 6.954, 17.384], [5.088, 0.644, 15.264], [2.797, 1.709, 19.14], [8.86, 2.015, 20.798], [4.072, 8.356, 14.648], [2.376, 3.678, 18.686], [4.687, 10.536, 17.065], [5.134, 7.365, 13.602], [2.916, 4.795, 17.397], [8.825, 4.259, 15.437], [9.018, 8.749, 18.835]]}, "run_times": ["melt and quench of 2 cells with the learned potential PET-MAD, 64 runs (186 atoms): 2,515 to 9,291 s each on 4 vCPUs (AMD EPYC, Intel Xeon).", "r²SCAN relaxation, 127 runs (186 atoms): 167 to 864 s each on 16 vCPUs (AMD EPYC, Intel Xeon).", "HSE06 single point, 4 runs (186 atoms): 613 to 890 s each on 16 vCPUs (AMD EPYC)."]}